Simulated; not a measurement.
{"formula": "PdAgZn2", "space_group": "Fm-3m", "property": "orbital make-up of the electronic states", "method": {"name": "r²SCAN, with Löwdin's projections of the states", "program": "our DFT code", "known_error": "In our tests on 61 crystals, our DFT code and VASP agreed within 0.05 eV on a centre and 1 point on a share nine times in ten, but another choice of orbitals often changes a share by 10 to 60% of itself, and typically moves a centre by 0.1 eV, or by 0.3 for an early metal's d and 0.7 for a metal's p."}, "notes": ["Our DFT code projects the states on free atoms' orbitals, made orthogonal by Löwdin's method, and our own script averages over energy, so counts and shares are approximate.", "A shell's centre is the mean energy of the middle 80% of its filled states, over all its element's atoms, and its marks are the means around their 10% and 90% points. Its count includes its share of the bonds, so a formally empty shell has one too.", "In our tests against measurement (in arXiv:1505.05245 and arXiv:2007.11150), r²SCAN put the d states of Zn and Cd 1.6 to 3.2 eV too high.", "Energies are from the Fermi level, and states are counted down to −12 eV, or −17 for Zn 3d. A shell may have gaps between its marks, so its centre is a mean and needn't be a level. Weight in a distant band can pull a mark far out, and the centre too.", "Densities of states are of both spins, and are converged to about 5%, except beside narrow peaks and in dips. Those at the Fermi level are averaged over about 0.1 eV, so beside a steep edge they take in its tail."], "caution": "Some of these results are doubtful; see the notes after them.", "structure": {"cell": {"a": 6.166}, "sites": [["Pd", "4a", 0, 0, 0], ["Ag", "4b", 0.5, 0.5, 0.5], ["Zn", "8c", 0.25, 0.25, 0.25]], "relaxed_in": "r²SCAN", "starting_structure": "a calculated one from the Alexandria database"}, "values": {"filled_shells": {"Pd 4d": {"electrons_per_atom": 9.6, "centre_eV": -3.2, "lower_mark_eV": -5.4, "upper_mark_eV": -2.1}, "Ag 4d": {"electrons_per_atom": 9.9, "centre_eV": -5.49, "lower_mark_eV": -7.1, "upper_mark_eV": -4.0}, "Zn 3d": {"electrons_per_atom": 10.0, "centre_eV": -7.67, "lower_mark_eV": -8.0, "upper_mark_eV": -6.8}}, "states_at_the_fermi_level_per_eV_per_atom": 0.29, "mean_states_per_eV_per_atom_in_ranges_from_the_fermi_level": {"−1.5 to 0 eV": 0.32, "−0.3 to 0 eV": 0.31, "0 to 0.3 eV": 0.28, "0 to 1.5 eV": 0.25}, "shares_at_the_fermi_level_percent": {"Pd 4d": 16, "Ag 4d": 4, "Zn 3d": 1, "the rest": 79}, "states_at_the_fermi_level_per_eV_per_atom_of_its_element": {"Pd 4d": 0.19, "Ag 4d": 0.045, "Zn 3d": 0.006}}, "ground_state": {"method": "r²SCAN", "program": "our DFT code", "energy_above_hull_meV_per_atom": 34, "magnetic_order": "none"}, "notes_on_the_results": {"notes": ["Within 1.5 eV of the Fermi level the density of states, per eV and atom and averaged over about 0.1 eV, is highest (0.38) at −0.85 eV. Within 1.5 eV of the Fermi level it is lowest (0.17) at the lower end of that range.", "The rest of the states lies in shells that aren't named, such as most elements' outer s, or in no orbital, as between the atoms. At the Fermi level it is so large that the named shells are a poor description. Most metals' empty p shells aren't projected on, so their neighbours' counts and shares take in part of that weight."]}, "run_times": {"this_property": ["Our DFT code, r²SCAN single point with density of states (4 atoms, 10×10×10 k-mesh, 18×18×18 k-mesh for the density of states): 20 s on 4 vCPUs (Intel Xeon)."]}}